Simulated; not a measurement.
{"formula": "VP5O15", "space_group": "Pc", "property": "magnetic ground state among collinear orders", "method": {"name": "r²SCAN+rVV10", "program": "dft", "known_error": "On insulators without a U in our tests, it told rightly whether a magnet has a net moment or is an antiferromagnet in 124 of 135, missed measured ordered moments by 0.4 μB on average, and gave an order to 9 of 22 that really have none. Its competing phases and elements may have used any of our builds. Put on one zero, their energies agreed within 0.13 meV per atom in nine of ten, but about one magnetic run in fifty ended in another state."}, "notes": ["The moments are spins alone, and a site's is that within a sphere whose radius is about 0.4 of its atom's shortest bond.", "A label such as O2 counts that element's sites, in the structure's order.", "Without a U, the gap in r²SCAN+rVV10 of a compound with moments on an open d shell can be several times too narrow."], "caution": "Some of these results are doubtful; see the notes after them.", "values": {"magnetic_order": "ferromagnetic", "kind_of_order_is_decided_in_this_method": false, "net_moment_μB_per_formula_unit": 2.0, "magnetisation_T": 0.088, "site_moments_μB": {"V": 0.79, "O2": 0.15, "O13": 0.2, "O11": 0.4}, "list_of_orders": [{"order": "parallel spins", "energy_meV_per_magnetic_atom": 0}, {"order": "spins opposed in none of the V–V pairs at 5.00 Å, none at 6.38 Å and all at 8.83 Å", "energy_meV_per_magnetic_atom": 0.0}, {"order": "spins opposed in none of the V–V pairs at 5.00 Å, half at 6.38 Å and all at 8.83 Å", "energy_meV_per_magnetic_atom": 0.2}, {"order": "spins opposed in none of the V–V pairs at 5.00 Å, all at 6.38 Å and all at 8.83 Å", "energy_meV_per_magnetic_atom": 0.4}, {"order": "spins opposed in all of the V–V pairs at 5.00 Å, none at 6.38 Å and all at 8.83 Å", "energy_meV_per_magnetic_atom": 1.0}]}, "structure": {"cell": {"a": 5.004, "b": 8.827, "c": 12.763, "beta": 109.82}, "sites": [["V", "2a", 0.0229, -0.0115, 0.0007], ["P", "2a", 0.0121, 0.0288, 0.7499], ["P", "2a", 0.4572, 0.1906, 0.9235], ["P", "2a", 0.2555, 0.4858, 0.8315], ["P", "2a", 0.4585, 0.5191, 0.6467], ["P", "2a", 0.5895, 0.2123, 0.5825], ["O", "2a", 0.0566, 0.0518, 0.1537], ["O", "2a", 0.2095, 0.4142, 0.0616], ["O", "2a", 0.3495, 0.3601, 0.3648], ["O", "2a", 0.28, 0.1372, 0.8003], ["O", "2a", 0.3324, 0.1203, 1.0041], ["O", "2a", 0.2805, 0.166, 0.5554], ["O", "2a", 0.4671, 0.363, 0.9219], ["O", "2a", 0.3596, 0.424, 0.7308], ["O", "2a", 0.6108, 0.3843, 0.5966], ["O", "2a", 0.7611, 0.1389, 0.9464], ["O", "2a", 0.699, 0.3708, 0.1987], ["O", "2a", 0.7279, 0.1524, 0.5036], ["O", "2a", 0.9616, 0.573, 0.3103], ["O", "2a", 0.7498, 0.1414, 0.7036], ["O", "2a", 0.9723, 0.0612, 0.343]], "relaxed_in": "r²SCAN+rVV10", "starting_structure": "a calculated one from the Materials Project"}, "ground_state": {"method": "r²SCAN+rVV10", "program": "dft", "energy_above_hull_meV_per_atom": 121}, "notes_on_the_results": {"notes": ["By their coarse meshes of k-points, the list's energies can be several meV off.", "The crystal's relaxation moved far from the starting structure.", "The magnetic order is undecided, since the lowest states are too close to rank with confidence. One of them has opposed spins and no net moment, and the values are for another.", "This is the lowest state found from 18 collinear starts. The list's distances and energies, per V, are from rougher runs with fewer k-points, on the structure relaxed from parallel spins. With the full k-points, and relaxed only where that promised a gain, the best other state lies within 0.1 meV per V of it. In the rougher runs, an opposed order at +1.3 meV per V has a gap in r²SCAN+rVV10 that is 0.18 eV wider than parallel spins'. The list leaves out further states, from +0.5 up."]}}